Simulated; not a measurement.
{"formula": "Cs3ZrOF5", "space_group": "I4mm", "property": "electric field gradients and quadrupole couplings", "method": {"name": "r²SCAN", "program": "dft", "known_error": "In our tests on 74 crystals, 83 quadrupole couplings of various elements lay typically 10% from the measured ones, and within 25% four times in five, though small ones can be far off."}, "notes": ["The gradients are for atoms at rest. Vzz is the tensor's principal value of largest size. A coupling is the size of eQVzz/h, for the isotope's tabulated quadrupole moment Q (Stone, IAEA, INDC(NDS)-0833, 2021). A site's number counts its element's sites in the structure's order.", "The remaining notes are on the crystal's structure and ground state.", "The gap of a halide in r²SCAN is typically 25 to 35% too narrow, by our tests."], "structure": {"cell": {"a": 6.87, "c": 9.818}, "sites": [["Cs", "2a", 0, 0, 0], ["Cs", "4b", 0, 0.5, 0.2372], ["Zr", "2a", 0, 0, 0.4869], ["O", "2a", 0, 0, 0.2966], ["F", "2a", 0, 0, 0.7115], ["F", "8c", 0.2108, 0.2108, 0.5149]], "relaxed_in": "r²SCAN", "starting_structure": "a calculated one from the Alexandria database"}, "values": {"sites": {"Cs1": {"Vzz_1e21_V_per_m2": -4.17, "asymmetry": 0.0, "isotope": "133Cs", "quadrupole_coupling_size_MHz": 0.346, "highest_NQR_line_MHz": 0.074}, "Cs2": {"Vzz_1e21_V_per_m2": 3.96, "asymmetry": 0.45, "isotope": "133Cs", "quadrupole_coupling_size_MHz": 0.329, "highest_NQR_line_MHz": 0.069}, "Zr": {"Vzz_1e21_V_per_m2": -10.8, "asymmetry": 0.0, "isotope": "91Zr", "quadrupole_coupling_size_MHz": 45.9, "highest_NQR_line_MHz": 13.8}, "O": {"Vzz_1e21_V_per_m2": -5.24, "asymmetry": 0.0, "Vzz_axis": "along c (towards a neighbouring Zr)", "isotope": "17O", "quadrupole_coupling_size_MHz": 3.24, "highest_NQR_line_MHz": 0.972}, "F1": {"Vzz_1e21_V_per_m2": 0.62, "asymmetry": 0.0}, "F2": {"Vzz_1e21_V_per_m2": -2.06, "asymmetry": 0.73}}}, "ground_state": {"method": "r²SCAN", "program": "dft", "energy_above_hull_meV_per_atom": 36, "magnetic_order": "none"}, "notes_on_the_results": {"notes": ["By Löwdin's projections, O's p orbital along the axis of Vzz holds 1.66 electrons, and the two across it 1.62 each on average. These counts move charge from anions to cations, so they compare only between sites with like neighbours, and to about 0.03 electron. In our tests an imbalance of under 0.2 electron followed the gradient poorly."]}, "run_times": {"this_property": ["r²SCAN single point with electric field gradients (10 atoms, 200 k-points): 15 s on 4 vCPUs (Intel Xeon).", "r²SCAN single point (10 atoms, 200 k-points): 19 s on 4 vCPUs (Intel Xeon).", "Together these used 2.3 vCPU-minutes."]}}